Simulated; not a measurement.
{"step": "SiCl2N(CH3)2* → N(CH3)2* + SiCl2*", "face": "NbSi₂(10-12)", "about": "Part of a network of reactions for the thermal atomic layer deposition of NbSi2 on itself. The slab was cut from the crystal at rev-vdW-DF2's lattice (a = 4.810, c = 6.607 Å), and is 7.6 Å thick, with its lowest 52% of atoms held and Si outermost. In rev-vdW-DF2 it had the lowest surface energy, by only 1 to 3%, of 24 endings of 6 low-index faces that aren't polar, each in its smallest cell, at chemical potentials midway between those of the film's equilibria with its two neighbouring solids. In rev-vdW-DF2's tests of this slab with Cl, CO and an adatom, a finer k-mesh than the energies' moved an energy of adsorption by up to 0.006 eV (0.5%), a wider cell (where the site was the same) by 0.01 eV (1.0%), and more held layers by 0.03 eV (2.5%), where the percentages are of those energies' mean size.", "method": "Plane-wave PAW DFT in our DFT code. rev-vdW-DF2 made the structures and vibrations, from starts that learned potentials proposed, and r²SCAN+rVV10, optB88-vdW and RPBE are single points on those structures. optB88-vdW is close kin to rev-vdW-DF2, so their agreement shows little, and RPBE has no dispersion, so it binds large fragments too weakly. A star marks what is adsorbed. Each fragment is alone in its cell on a clean face, where a film that grows is crowded and rough. Energies are electronic, with no zero-point energy unless they say so. The slab is Nb27Si60, with its lowest 45 atoms held, in a cell of 1.53 nm² by 25 Å, with a dipole correction. Its k-mesh is 2×2 shifted for structures and 3×3 shifted for energies, which are extrapolated from a Gaussian smearing of 0.2 eV. Each energy had a search for lower electronic states. rev-vdW-DF2's also tested for a magnet, and the other methods have spin only where it found one. Wavenumbers are with the slab held still, so by the reduced mass the stretch of a bond to one of its atoms is too low, by up to about half where that atom is much the lighter. Reactants and products are each at their lowest found, and apart, from runs that aren't among those timed here. Atoms count as bonded within 1.22 times the sum of their covalent radii plus 0.1 Å, and hollows of different stacking aren't told apart.", "search": "The learned potential PET-MAD began 18 scans and 40 guesses with the bonds half made, and refined the lowest, which it also tried at 24 other places. Another learned potential climbed from 32 copies of the lowest tops. DFT tried 3 of the lowest paths, and a lower one may exist. Moves between sites and conformers are taken to be faster than the step. One calculator jumped between all these structures, which is the likely cause of any warning on its trajectory's energy.", "known_errors": ["Against 15 barriers of small molecules on Ru, Rh, Ir and NiAl, derived from measurements (three are those of functionals that match molecular beams, one of them RPBE), the mean absolute error was 0.41 eV (46% of the mean size) in rev-vdW-DF2, 0.50 (55%) in r²SCAN+rVV10, 0.35 (39%) in optB88-vdW and 0.16 (18%) in RPBE. On average rev-vdW-DF2 put the 7 from the gas 0.56 eV (77%) too low, the 5 splittings on the surface 0.29 eV (31%) too low and the 3 recombinations 0.28 eV (22%) too high. In rev-vdW-DF2, 29 differences between them of over 0.2 eV (0.87 on average) were 58% off, and 86% had the right sign. So rev-vdW-DF2 missed our pass mark (0.2 eV and 25%, with differences under 50% off and 85% right in sign). RPBE met it. Trends between faces are barely tested. No measured case had a halogen, a precursor or a large ligand, or was on Mo or a silicide.", "A random 162 steps were searched again on PET-MAD alone, about three times as hard and from another seed. In rev-vdW-DF2 its top was over 0.1 eV lower (about 14% of a typical barrier) in 24, and that much higher in 11. Only 10 of the lower ones were converged saddles that lead to the products, and those were at most 0.5 eV lower.", "As a test of the program alone, VASP made r²SCAN+rVV10 single points on the same structures for 1099 steps of smaller fragments without spin. Its barriers differed from our DFT code's by a mean 0.004 eV (0.6% of their mean size), and by at most 0.03."], "outcome": "The top is a saddle that was converged on DFT's forces, with a negative curvature along its mode. DFT relaxations from its two sides gave the structures before and after it. Those could stop at 0.05 eV/Å, so either may be a shelf and no true minimum.", "top_above_the_reactants_eV": {"rev-vdW-DF2": 0.6, "r²SCAN+rVV10": 0.67, "optB88-vdW": 0.57, "RPBE": 0.49, "range": "0.18 eV, 31% of their mean size (0.10 eV without RPBE)"}, "reaction_energy_eV": {"rev-vdW-DF2": 0.18, "r²SCAN+rVV10": 0.22, "optB88-vdW": 0.19, "RPBE": 0.13, "range": "0.09 eV, 50% of their mean size (0.04 eV without RPBE)", "signs": "agree"}, "rates": {"about": "By transition-state theory, at kT/h over the highest in free energy of the top and the two sides, with no tunnelling, diffusion or count of equivalent paths. Where two fragments meet, a constant is per site, and is to be multiplied by both coverages. The adsorbate's atoms vibrate harmonically on a rigid slab, with imaginary modes and those under 50 cm⁻¹ raised to that, which understates the entropy of what is loosely bound.", "°C": [200, 300, 400], "forward": {"rev-vdW-DF2_zero_point_change_to_the_top_eV": -0.06, "rev-vdW-DF2_prefactor_over_the_top_at_300_°C_per_s": "2.6e+13", "log10_rate_constant_per_s": {"rev-vdW-DF2": [7.6, 8.7, 9.4], "r²SCAN+rVV10": [6.8, 8.0, 8.9], "optB88-vdW": [7.8, 8.9, 9.6], "RPBE": [8.7, 9.6, 10.2], "range": [1.9, 1.6, 1.3], "range_without_RPBE": [1.0, 0.9, 0.7]}}, "backward": {"rev-vdW-DF2_zero_point_change_to_the_top_eV": -0.03, "rev-vdW-DF2_prefactor_over_the_top_at_300_°C_per_s": "6.5e+12", "log10_rate_constant_per_s": {"rev-vdW-DF2": [8.6, 9.4, 9.9], "r²SCAN+rVV10": [8.2, 9.1, 9.7], "optB88-vdW": [8.9, 9.6, 10.1], "RPBE": [9.2, 9.9, 10.3], "range": [1.0, 0.8, 0.6], "range_without_RPBE": [0.7, 0.5, 0.4]}}}, "in_rev-vdW-DF2": {"apart": {"SiCl2N(CH3)2*": "N to 1 Si; Si to 1 Nb and 1 Si", "N(CH3)2*": "N to 1 Nb and 1 Si", "SiCl2*": "Si to 1 Nb and 1 Si"}, "along_the_path": {"before": {"eV_against_the_top_on_the_structures_mesh": -0.56, "parting_N5–Si10_Å": 1.95, "bonded": "N to 1 Si; Si to 1 Nb and 1 Si"}, "top": {"eV_against_the_top_on_the_structures_mesh": 0.0, "parting_N5–Si10_Å": 3.04, "bonded": "N to 1 Si; Si to 1 Nb and 2 Si"}, "after": {"eV_against_the_top_on_the_structures_mesh": -0.04, "parting_N5–Si10_Å": 3.55, "bonded": "N to 1 Si; Si to 1 Nb and 1 Si"}}, "at_the_top": {"bonds_to_the_slab_Å": {"N5–Si(s)": [1.75], "Si10–Nb(s)": [2.51], "Si10–Si(s)": [2.62, 2.93]}, "own_bonds_Å": {"C1–N5": 1.46, "N5–C6": 1.46, "Si10–Cl11": 2.08, "Si10–Cl12": 2.09}, "bader_charge_e": -0.9, "bader_charges_e": {"C1": 0.34, "N5": -1.42, "C6": 0.32, "Si10": 1.26, "Cl11": -0.73, "Cl12": -0.73}, "work_function_eV": {"clean": 4.98, "with_it": 4.82}, "d_band_centre_of_the_bonded_atoms_when_clean_eV": 0.64, "largest_move_of_a_slab_atom_Å": 0.2, "wavenumbers_cm-1": "45i 38 63 69 92 102 107 131 170 192 229 241 281 294 311 485 509 524 937 1039 1064 1108 1144 1235 1385 1409 1412 1425 1431 1450 2849 2877 2930 2941 2987 3003", "structure_Å": "C1 0.00 0.00 2.46; H2 -0.46 -0.87 1.97; H3 -0.33 0.01 3.51; H4 1.10 -0.13 2.45; N5 -0.41 1.24 1.81; C6 0.17 2.41 2.44; H7 -0.20 3.34 1.97; H8 1.28 2.41 2.37; H9 -0.10 2.45 3.51; Si10 -3.11 2.61 1.66; Cl11 -3.31 3.99 3.21; Cl12 -3.52 0.82 2.64; Si(s) -0.96 1.31 0.15; Nb(s) -2.61 3.20 -0.73; Si(s) -4.99 2.05 -0.07"}}, "run_times": ["a search for a fragment's poses with the learned potential PET-MAD (99 atoms): 778 s on 16 vCPUs (AMD EPYC).", "a search for a step's saddles with the learned potential PET-MAD (99 atoms): 870 s on 16 vCPUs (Intel Xeon).", "rev-vdW-DF2 search for a saddle and its ends in our DFT code, with the learned potential PET-MAD choosing the steps, 2 runs (99 atoms): 293 to 708 s each on 16 vCPUs (AMD EPYC, Intel Xeon).", "rev-vdW-DF2 relaxation of a slab in our DFT code (87 atoms): 33 s on 16 vCPUs (AMD EPYC).", "rev-vdW-DF2 single point on a slab in our DFT code, with a search for lower electronic states, 3 runs (87 to 99 atoms): 16 to 222 s each on 16 vCPUs (AMD EPYC).", "r²SCAN+rVV10 single point on a slab in our DFT code, with a search for lower electronic states, 2 runs (87 to 99 atoms): 89 to 202 s each on 16 vCPUs (AMD EPYC).", "optB88-vdW single point on a slab in our DFT code, with a search for lower electronic states, 2 runs (87 to 99 atoms): 48 to 71 s each on 16 vCPUs (AMD EPYC).", "RPBE single point on a slab in our DFT code, with a search for lower electronic states, 2 runs (87 to 99 atoms): 24 to 47 s each on 16 vCPUs (AMD EPYC).", "searches for saddles and their ends with a learned potential, and not DFT (99 atoms): 29 s on one shared H100.", "rev-vdW-DF2 force constants of an adsorbate by finite differences in our DFT code, 2 runs (99 atoms): 507 to 646 s each on 16 vCPUs (AMD EPYC)."]}